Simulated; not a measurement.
{"formula": "BaIn3Sn", "space_group": "Imm2", "property": "plasma frequency and Fermi velocity", "method": {"name": "r²SCAN", "program": "The DFT code and BoltzTraP2 26.3.1", "known_error": "In our tests on 28 metals, its plasma frequencies missed the measured ones by 13% in the median and were mostly too high, most of all in the magnets Fe and FeSn, at 1.7 and 2.6 times the measured."}, "notes": ["BoltzTraP2 interpolated the bands from 593 irreducible k-points. The sums over the Fermi surface are at 300 K, without spin–orbit coupling. The plasma frequency is Drude's, unscreened. All electrons are taken to have one mean free path λ, which isn't calculated. Correlations that make electrons heavier are left out.", "The remaining notes are on the crystal's structure and ground state.", "r²SCAN puts grey tin, the reference for Sn, about 0.1 eV per atom too far below white tin, the metal (against the real difference in Mehl et al., arXiv:2010.07168). So a metal's formation energy can be about 0.1 eV too high for each Sn atom, as our fit to measured intermetallics also finds, with a wide scatter. That changes its energy above the hull only where elemental Sn is a competing phase."], "structure": {"cell": {"a": 5.099, "b": 5.31, "c": 11.499}, "sites": [["Ba", "2a", 0, 0, 0], ["In", "2a", 0, 0, 0.3689], ["In", "2b", 0, 0.5, 0.2527], ["In", "2b", 0, 0.5, 0.7423], ["Sn", "2a", 0, 0, 0.6169]], "relaxed_in": "r²SCAN", "starting_structure": "a calculated one from the Alexandria database"}, "values": {"plasma_frequency_eV": 4.51, "rms_fermi_velocity_1e5_m_per_s": 9.95, "resistivity_times_mean_free_path_1e-16_ohm_m2": 25.5, "lowest_plasma_frequency_eV": 1.69, "highest_plasma_frequency_eV": 6.0, "resistivity_times_mean_free_path_along_best_axis_1e-16_ohm_m2": 15.0, "resistivity_times_mean_free_path_along_worst_axis_1e-16_ohm_m2": 130}, "ground_state": {"method": "r²SCAN", "program": "dft", "energy_above_hull_meV_per_atom": 15, "magnetic_order": "none"}, "notes_on_the_results": {"notes": ["The plasma frequency is 6.00 eV along b, 4.72 along a and 1.69 along c, with a root mean square of 4.51. On their own k-mesh, these sums have 0.24 states per eV and atom at the Fermi level.", "The resistivity times λ is 15.0 × 10⁻¹⁶ Ω m² along b, 23.0 along a and 130 along c, with a harmonic mean of 25.5."]}, "run_times": {"this_property": ["r²SCAN single point with band energies (5 atoms, 288 k-points, bands at 93 k-points): 20 s on 4 vCPUs (AMD EPYC).", "r²SCAN single point with band energies, 4 runs (5 atoms, 288 k-points): from 13 s (bands at 258 k-points) to 15 s (bands at 593 k-points) on 16 vCPUs (AMD EPYC), summing to 55 s.", "BoltzTraP2, band interpolation and Boltzmann transport, 3 runs (5 atoms, 4 bands): from 7 s (93 irreducible k-points) to 8 s (593 irreducible k-points) on 4 vCPUs (AMD EPYC), summing to 23 s.", "Together these used 18 vCPU-minutes."]}}